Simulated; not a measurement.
{"series": "Sb adatoms at a B step (with a triangular microfacet) of metals' close-packed faces", "what_changes": "the substrate's metal", "about": "These values are gathered from the members' own records, and the series may have further members that aren't given here. A pair of members is compared in the methods that have both. The methods disagree on it if two put it in opposite orders, each by more than any stated margin, and it's otherwise too close to tell if one is within that margin. Signs are counted likewise. A percentage is null where the mean size is within the margin. Agreement between methods doesn't show that they're right.", "quantities": [{"quantity": "barrier for hopping along the step's foot, in eV", "methods_and_checks": ["Plane-wave PAW in the DFT code. Sites and paths were searched on a learned potential that was corrected to each member's first method, and were converged in every semilocal one, while any hybrid's values are single points. The steps lie only four to six rows apart, and wider terraces weren't tried. That, the slab's thinness and its k-mesh can each move a small value by a large part of itself. A barrier for hopping is the highest saddle on the lowest route that was found from the adatom's lowest site to a copy of it, less that site's energy. Against 5 measured barriers along steps, r²SCAN+rVV10's median error is 35% (0.27 eV), and against 10 measured Ehrlich–Schwoebel barriers it is 0.15 eV (120% of their mean size), with 0.68 eV the worst. PBEsol's are 39% and 136%, and RPBE's 30% and 98%. Always guessing the median measured value would err by 18% and 0.05 eV (44%), so both miss our marks. It was noticed afterwards that one measured descent probably counts from a trap at the step's brink. Counted so, r²SCAN+rVV10's median error falls to 0.10 eV (85%), which still misses. Real steps have kinks, at which descent can be easier."], "members": [{"member": "Mg(0001)", "r²SCAN+rVV10": 0.525, "PBEsol": 0.465, "RPBE": 0.437}, {"member": "Al(111)", "r²SCAN+rVV10": 0.526, "PBEsol": 0.563, "RPBE": 0.482}, {"member": "Ti(0001)", "note": "Its own record lists a doubt.", "PBEsol": 0.194, "RPBE": 0.264}, {"member": "Co(0001)", "note": "Its own record lists a doubt.", "RPBE": 0.317, "r²SCAN+rVV10": 0.32}, {"member": "fcc Co(111)", "note": "Its own record lists a doubt.", "RPBE": 0.359, "r²SCAN+rVV10": 0.344}, {"member": "Ni(111)", "RPBE": 0.427, "r²SCAN+rVV10": 0.478}, {"member": "Cu(111)", "r²SCAN+rVV10": 0.385, "PBEsol": 0.376, "RPBE": 0.344}, {"member": "Zr(0001)", "note": "Its own record lists a doubt.", "PBEsol": 0.384, "r²SCAN+rVV10": 0.466, "RPBE": 0.362}, {"member": "Ru(0001)", "note": "Its own record lists a doubt.", "PBEsol": 0.525, "r²SCAN+rVV10": 0.513, "RPBE": 0.449}, {"member": "Rh(111)", "note": "Its own record lists a doubt.", "PBEsol": 0.643, "r²SCAN+rVV10": 0.618, "RPBE": 0.547}, {"member": "Pd(111)", "note": "Its own record lists a doubt.", "PBEsol": 0.607, "r²SCAN+rVV10": 0.623, "RPBE": 0.514}, {"member": "Ag(111)", "r²SCAN+rVV10": 0.419, "PBEsol": 0.427, "RPBE": 0.354}, {"member": "Hf(0001)", "note": "Its own record lists a doubt.", "PBEsol": 0.401, "r²SCAN+rVV10": 0.515, "RPBE": 0.374}, {"member": "Re(0001)", "r²SCAN+rVV10": 0.51, "PBEsol": 0.491, "RPBE": 0.441}, {"member": "Os(0001)", "r²SCAN+rVV10": 0.579, "PBEsol": 0.582, "RPBE": 0.496}, {"member": "Ir(111)", "note": "Its own record lists a doubt.", "r²SCAN+rVV10": 0.69, "PBEsol": 0.689, "RPBE": 0.586}, {"member": "Pt(111)", "note": "Its own record lists a doubt.", "PBEsol": 0.6, "r²SCAN+rVV10": 0.601, "RPBE": 0.483}, {"member": "Au(111)", "r²SCAN+rVV10": 0.445, "PBEsol": 0.455, "RPBE": 0.332}], "agreement": {"margin": 0.02, "r²SCAN+rVV10 against RPBE": {"on_each_member's_sign": {"agree": 17, "disagree": 0}, "on_each_pair's_order": {"agree": 103, "disagree": 3, "too_close_to_tell": 30}, "mean_difference": 0.0737, "mean_absolute_difference_as_percent_of_the_mean_size": 17.6, "mean_absolute_difference_in_changes_between_members_as_percent_of_their_mean_size": 50.0}, "PBEsol against RPBE": {"on_each_member's_sign": {"agree": 15, "disagree": 0}, "on_each_pair's_order": {"agree": 87, "disagree": 3, "too_close_to_tell": 15}, "mean_difference": 0.0625, "mean_absolute_difference_as_percent_of_the_mean_size": 16.7, "mean_absolute_difference_in_changes_between_members_as_percent_of_their_mean_size": 51.1}}}, {"quantity": "Ehrlich–Schwoebel barrier, by a hop, in eV", "methods_and_checks": ["Plane-wave PAW in the DFT code. Sites and paths were searched on a learned potential that was corrected to each member's first method, and were converged in every semilocal one, while any hybrid's values are single points. The steps lie only four to six rows apart, and wider terraces weren't tried. That, the slab's thinness and its k-mesh can each move a small value by a large part of itself. An Ehrlich–Schwoebel barrier is the descent's saddle less that of the terrace's hop. Against 5 measured barriers along steps, r²SCAN+rVV10's median error is 35% (0.27 eV), and against 10 measured Ehrlich–Schwoebel barriers it is 0.15 eV (120% of their mean size), with 0.68 eV the worst. PBEsol's are 39% and 136%, and RPBE's 30% and 98%. Always guessing the median measured value would err by 18% and 0.05 eV (44%), so both miss our marks. It was noticed afterwards that one measured descent probably counts from a trap at the step's brink. Counted so, r²SCAN+rVV10's median error falls to 0.10 eV (85%), which still misses. Real steps have kinks, at which descent can be easier."], "members": [{"member": "Mg(0001)", "r²SCAN+rVV10": 0.566, "PBEsol": 0.556, "RPBE": 0.463}, {"member": "Al(111)", "r²SCAN+rVV10": 0.08, "PBEsol": 0.105, "RPBE": -0.004}, {"member": "Ti(0001)", "note": "Its own record lists a doubt.", "r²SCAN+rVV10": 0.72, "RPBE": 0.78}, {"member": "Co(0001)", "note": "Its own record lists a doubt.", "RPBE": 0.601, "r²SCAN+rVV10": 0.659}, {"member": "fcc Co(111)", "note": "Its own record lists a doubt.", "RPBE": 0.534, "r²SCAN+rVV10": 0.759}, {"member": "Ni(111)", "RPBE": 0.571, "r²SCAN+rVV10": 0.618}, {"member": "Cu(111)", "r²SCAN+rVV10": 0.614, "PBEsol": 0.613, "RPBE": 0.516}, {"member": "Zr(0001)", "note": "Its own record lists a doubt.", "PBEsol": 0.854, "r²SCAN+rVV10": 0.794, "RPBE": 0.804}, {"member": "Ru(0001)", "note": "Its own record lists a doubt.", "PBEsol": 0.533, "r²SCAN+rVV10": 0.513, "RPBE": 0.437}, {"member": "Rh(111)", "note": "Its own record lists a doubt.", "PBEsol": 0.572, "r²SCAN+rVV10": 0.581, "RPBE": 0.487}, {"member": "Pd(111)", "note": "Its own record lists a doubt.", "PBEsol": 0.83, "r²SCAN+rVV10": 0.871, "RPBE": 0.75}, {"member": "Ag(111)", "r²SCAN+rVV10": 0.639, "PBEsol": 0.632, "RPBE": 0.537}, {"member": "Hf(0001)", "note": "Its own record lists a doubt.", "PBEsol": 0.679, "r²SCAN+rVV10": 0.642, "RPBE": 0.548}, {"member": "Re(0001)", "r²SCAN+rVV10": 0.323, "PBEsol": 0.388, "RPBE": 0.268}, {"member": "Os(0001)", "r²SCAN+rVV10": 0.182, "PBEsol": 0.208, "RPBE": 0.15}, {"member": "Ir(111)", "note": "Its own record lists a doubt.", "r²SCAN+rVV10": 0.108, "PBEsol": 0.115, "RPBE": 0.072}, {"member": "Pt(111)", "note": "Its own record lists a doubt.", "PBEsol": 0.357, "r²SCAN+rVV10": 0.375, "RPBE": 0.347}, {"member": "Au(111)", "r²SCAN+rVV10": 0.385, "PBEsol": 0.39, "RPBE": 0.347}], "agreement": {"margin": 0.02, "RPBE against r²SCAN+rVV10": {"on_each_member's_sign": {"agree": 17, "disagree": 0, "too_close_to_tell": 1}, "on_each_pair's_order": {"agree": 137, "disagree": 7, "too_close_to_tell": 9}, "mean_difference": -0.0678, "mean_absolute_difference_as_percent_of_the_mean_size": 14.4, "mean_absolute_difference_in_changes_between_members_as_percent_of_their_mean_size": 24.1}, "PBEsol against r²SCAN+rVV10": {"on_each_member's_sign": {"agree": 14, "disagree": 0}, "on_each_pair's_order": {"agree": 83, "disagree": 2, "too_close_to_tell": 6}, "mean_difference": 0.0114, "mean_absolute_difference_as_percent_of_the_mean_size": 5.0, "mean_absolute_difference_in_changes_between_members_as_percent_of_their_mean_size": 12.0}}}, {"quantity": "Ehrlich–Schwoebel barrier, by exchange, in eV", "methods_and_checks": ["Plane-wave PAW in the DFT code. Sites and paths were searched on a learned potential that was corrected to each member's first method, and were converged in every semilocal one, while any hybrid's values are single points. The steps lie only four to six rows apart, and wider terraces weren't tried. That, the slab's thinness and its k-mesh can each move a small value by a large part of itself. An Ehrlich–Schwoebel barrier is the descent's saddle less that of the terrace's hop. Against 5 measured barriers along steps, r²SCAN+rVV10's median error is 35% (0.27 eV), and against 10 measured Ehrlich–Schwoebel barriers it is 0.15 eV (120% of their mean size), with 0.68 eV the worst. PBEsol's are 39% and 136%, and RPBE's 30% and 98%. Always guessing the median measured value would err by 18% and 0.05 eV (44%), so both miss our marks. It was noticed afterwards that one measured descent probably counts from a trap at the step's brink. Counted so, r²SCAN+rVV10's median error falls to 0.10 eV (85%), which still misses. Real steps have kinks, at which descent can be easier."], "members": [{"member": "Mg(0001)", "r²SCAN+rVV10": -0.288, "PBEsol": -0.297, "RPBE": -0.147}, {"member": "Ti(0001)", "note": "Its own record lists a doubt.", "PBEsol": -0.061, "r²SCAN+rVV10": -0.122, "RPBE": -0.045}, {"member": "Co(0001)", "note": "Its own record lists a doubt.", "RPBE": 0.193, "r²SCAN+rVV10": -0.018}, {"member": "fcc Co(111)", "note": "Its own record lists a doubt.", "RPBE": 0.14, "r²SCAN+rVV10": 0.164}, {"member": "Ni(111)", "RPBE": 0.108, "r²SCAN+rVV10": 0.173}, {"member": "Cu(111)", "r²SCAN+rVV10": -0.069, "PBEsol": -0.07, "RPBE": -0.087}, {"member": "Zr(0001)", "note": "Its own record lists a doubt.", "PBEsol": -0.007, "r²SCAN+rVV10": 0.011, "RPBE": 0.02}, {"member": "Ru(0001)", "note": "Its own record lists a doubt.", "PBEsol": 0.838, "r²SCAN+rVV10": 0.684, "RPBE": 0.756}, {"member": "Rh(111)", "note": "Its own record lists a doubt.", "PBEsol": 0.415, "r²SCAN+rVV10": 0.339, "RPBE": 0.358}, {"member": "Pd(111)", "note": "Its own record lists a doubt.", "PBEsol": 0.067, "r²SCAN+rVV10": 0.095, "RPBE": 0.051}, {"member": "Ag(111)", "r²SCAN+rVV10": 0.043, "PBEsol": 0.02, "RPBE": 0.008}, {"member": "Hf(0001)", "note": "Its own record lists a doubt.", "PBEsol": 0.07, "r²SCAN+rVV10": 0.088, "RPBE": 0.117}, {"member": "Pt(111)", "note": "Its own record lists a doubt.", "PBEsol": 0.414, "r²SCAN+rVV10": 0.343, "RPBE": 0.365}, {"member": "Au(111)", "r²SCAN+rVV10": -0.094, "PBEsol": -0.125, "RPBE": -0.056}], "agreement": {"margin": 0.02, "RPBE against r²SCAN+rVV10": {"on_each_member's_sign": {"agree": 11, "disagree": 0, "too_close_to_tell": 3}, "on_each_pair's_order": {"agree": 77, "disagree": 8, "too_close_to_tell": 6}, "mean_difference": 0.0309, "mean_absolute_difference_as_percent_of_the_mean_size": 31.8, "mean_absolute_difference_in_changes_between_members_as_percent_of_their_mean_size": 31.1}, "PBEsol against r²SCAN+rVV10": {"on_each_member's_sign": {"agree": 9, "disagree": 0, "too_close_to_tell": 2}, "on_each_pair's_order": {"agree": 51, "disagree": 1, "too_close_to_tell": 3}, "mean_difference": 0.0213, "mean_absolute_difference_as_percent_of_the_mean_size": 22.5, "mean_absolute_difference_in_changes_between_members_as_percent_of_their_mean_size": 21.3}}}, {"quantity": "energy at the step's foot, from the terrace, in eV", "methods_and_checks": ["Plane-wave PAW in the DFT code. Sites and paths were searched on a learned potential that was corrected to each member's first method, and were converged in every semilocal one, while any hybrid's values are single points. The steps lie only four to six rows apart, and wider terraces weren't tried. That, the slab's thinness and its k-mesh can each move a small value by a large part of itself. It is negative where the step's foot binds the adatom more strongly than the terrace does. It wasn't checked against measurements."], "members": [{"member": "Mg(0001)", "r²SCAN+rVV10": -0.836, "PBEsol": -0.77, "RPBE": -0.659}, {"member": "Al(111)", "r²SCAN+rVV10": -0.346, "PBEsol": -0.378, "RPBE": -0.255}, {"member": "Ti(0001)", "note": "Its own record lists a doubt.", "PBEsol": -0.587, "r²SCAN+rVV10": -0.727, "RPBE": -0.563}, {"member": "Co(0001)", "note": "Its own record lists a doubt.", "RPBE": -0.471, "r²SCAN+rVV10": -0.654}, {"member": "fcc Co(111)", "note": "Its own record lists a doubt.", "RPBE": -0.548, "r²SCAN+rVV10": -0.509}, {"member": "Ni(111)", "RPBE": -0.664, "r²SCAN+rVV10": -0.911}, {"member": "Cu(111)", "r²SCAN+rVV10": -0.749, "PBEsol": -0.746, "RPBE": -0.578}, {"member": "Zr(0001)", "note": "Its own record lists a doubt.", "PBEsol": -0.763, "r²SCAN+rVV10": -0.853, "RPBE": -0.679}, {"member": "Ru(0001)", "note": "Its own record lists a doubt.", "PBEsol": -0.679, "r²SCAN+rVV10": -0.619, "RPBE": -0.493}, {"member": "Rh(111)", "note": "Its own record lists a doubt.", "PBEsol": -0.781, "r²SCAN+rVV10": -0.739, "RPBE": -0.575}, {"member": "Pd(111)", "note": "Its own record lists a doubt.", "PBEsol": -0.977, "r²SCAN+rVV10": -0.971, "RPBE": -0.797}, {"member": "Ag(111)", "r²SCAN+rVV10": -0.637, "PBEsol": -0.657, "RPBE": -0.489}, {"member": "Hf(0001)", "note": "Its own record lists a doubt.", "PBEsol": -0.782, "r²SCAN+rVV10": -0.822, "RPBE": -0.605}, {"member": "Re(0001)", "r²SCAN+rVV10": -0.62, "PBEsol": -0.659, "RPBE": -0.465}, {"member": "Os(0001)", "r²SCAN+rVV10": -0.505, "PBEsol": -0.577, "RPBE": -0.381}, {"member": "Ir(111)", "note": "Its own record lists a doubt.", "r²SCAN+rVV10": -0.643, "PBEsol": -0.697, "RPBE": -0.465}, {"member": "Pt(111)", "note": "Its own record lists a doubt.", "PBEsol": -0.526, "r²SCAN+rVV10": -0.489, "RPBE": -0.312}, {"member": "Au(111)", "r²SCAN+rVV10": -0.498, "PBEsol": -0.546, "RPBE": -0.319}], "agreement": {"margin": 0.02, "RPBE against r²SCAN+rVV10": {"on_each_member's_sign": {"agree": 18, "disagree": 0}, "on_each_pair's_order": {"agree": 124, "disagree": 7, "too_close_to_tell": 22}, "mean_difference": 0.156, "mean_absolute_difference_as_percent_of_the_mean_size": 23.8, "mean_absolute_difference_in_changes_between_members_as_percent_of_their_mean_size": 28.9}, "PBEsol against r²SCAN+rVV10": {"on_each_member's_sign": {"agree": 15, "disagree": 0}, "on_each_pair's_order": {"agree": 83, "disagree": 4, "too_close_to_tell": 18}, "mean_difference": -0.00473, "mean_absolute_difference_as_percent_of_the_mean_size": 7.4, "mean_absolute_difference_in_changes_between_members_as_percent_of_their_mean_size": 34.7}}}, {"quantity": "adsorption energy at the step's foot, in eV", "methods_and_checks": ["Plane-wave PAW in the DFT code. Sites and paths were searched on a learned potential that was corrected to each member's first method, and were converged in every semilocal one, while any hybrid's values are single points. The steps lie only four to six rows apart, and wider terraces weren't tried. That, the slab's thinness and its k-mesh can each move a small value by a large part of itself. An adsorption energy is from the clean slab and the free atom, and is negative where the atom binds. Against 26 measured adsorption energies of metal atoms, nearly all on metals, r²SCAN+rVV10's median error is 26% (0.53 eV; always guessing the measured median gives 15%), and it binds too strongly in 21. That misses our mark of 10%."], "members": [{"member": "Mg(0001)", "r²SCAN+rVV10": -3.93, "PBEsol": -4.117, "RPBE": -3.328}, {"member": "Al(111)", "r²SCAN+rVV10": -3.554, "PBEsol": -3.842, "RPBE": -2.99}, {"member": "Ti(0001)", "note": "Its own record lists a doubt.", "PBEsol": -5.47, "r²SCAN+rVV10": -5.292, "RPBE": -4.529}, {"member": "Co(0001)", "note": "Its own record lists a doubt.", "RPBE": -3.788, "r²SCAN+rVV10": -4.597}, {"member": "fcc Co(111)", "note": "Its own record lists a doubt.", "RPBE": -3.81, "r²SCAN+rVV10": -4.593}, {"member": "Ni(111)", "RPBE": -4.055, "r²SCAN+rVV10": -4.854}, {"member": "Cu(111)", "r²SCAN+rVV10": -4.142, "PBEsol": -4.35, "RPBE": -3.251}, {"member": "Zr(0001)", "note": "Its own record lists a doubt.", "PBEsol": -5.553, "r²SCAN+rVV10": -5.503, "RPBE": -4.659}, {"member": "Ru(0001)", "note": "Its own record lists a doubt.", "PBEsol": -5.593, "r²SCAN+rVV10": -5.341, "RPBE": -4.428}, {"member": "Rh(111)", "note": "Its own record lists a doubt.", "PBEsol": -5.785, "r²SCAN+rVV10": -5.546, "RPBE": -4.565}, {"member": "Pd(111)", "note": "Its own record lists a doubt.", "PBEsol": -5.865, "r²SCAN+rVV10": -5.483, "RPBE": -4.569}, {"member": "Ag(111)", "r²SCAN+rVV10": -3.519, "PBEsol": -3.786, "RPBE": -2.683}, {"member": "Hf(0001)", "note": "Its own record lists a doubt.", "PBEsol": -5.413, "r²SCAN+rVV10": -5.418, "RPBE": -4.522}, {"member": "Re(0001)", "r²SCAN+rVV10": -5.052, "PBEsol": -5.28, "RPBE": -4.178}, {"member": "Os(0001)", "r²SCAN+rVV10": -5.219, "PBEsol": -5.466, "RPBE": -4.315}, {"member": "Ir(111)", "note": "Its own record lists a doubt.", "r²SCAN+rVV10": -5.476, "PBEsol": -5.693, "RPBE": -4.489}, {"member": "Pt(111)", "note": "Its own record lists a doubt.", "PBEsol": -5.631, "r²SCAN+rVV10": -5.424, "RPBE": -4.419}, {"member": "Au(111)", "r²SCAN+rVV10": -3.718, "PBEsol": -4.084, "RPBE": -2.851}], "agreement": {"margin": 0.02, "all methods": {"on_each_member's_sign": {"agree": 18, "disagree": 0}, "on_each_pair's_order": {"agree": 133, "disagree": 16, "too_close_to_tell": 4}}, "RPBE against r²SCAN+rVV10": {"on_each_member's_sign": {"agree": 18, "disagree": 0}, "on_each_pair's_order": {"agree": 139, "disagree": 7, "too_close_to_tell": 7}, "mean_difference": 0.846, "mean_absolute_difference_as_percent_of_the_mean_size": 17.6, "mean_absolute_difference_in_changes_between_members_as_percent_of_their_mean_size": 15.6}, "PBEsol against r²SCAN+rVV10": {"on_each_member's_sign": {"agree": 15, "disagree": 0}, "on_each_pair's_order": {"agree": 94, "disagree": 7, "too_close_to_tell": 4}, "mean_difference": -0.221, "mean_absolute_difference_as_percent_of_the_mean_size": 4.6, "mean_absolute_difference_in_changes_between_members_as_percent_of_their_mean_size": 12.5}}}]}